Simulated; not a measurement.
{"material": "amorphous Si₇₂B₂₈ oxide", "family": "silicate glasses and oxynitrides", "design": {"base": "Si", "second": "B", "second_percent": 28, "third": null, "third_percent": 0, "fourth": null, "fourth_percent": 0, "nitrogen": 0}, "nominal_atomic_percent": {"B": 9.79, "O": 65.03, "Si": 25.17}, "method": "One cell of this glass, which learned potentials quenched from the melt and DFT then relaxed. One cell's values scatter about the glass's. Springs kept the hot anions from pairing. So fast a quench leaves more disorder than a real glass has, and the composition may really crystallise or unmix. VASP then calculated the cells in r²SCAN+rVV10 at one k-point, without spin. A cell counts as relaxed if no force is over 0.15 eV/Å. A learned potential proposes how the ions follow a strain or a field, and directions in which it slides are pinned. That can leave one cell's modulus a fifth too high. The moduli are Voigt's averages, an upper bound. Neighbours are counted within 1.32 times the cation's usual distance to its three nearest anions, and their means are over the cations. The mean bond length averages each kind of bond's median. The formation energy is from the elements' crystals and molecules, whose runs had their own cutoff and k-meshes, with no correction. The electrons' responses are plain r²SCAN's. The spectrum is of independent electrons on a finer mesh, with the empty bands raised by HSE06's shift. Tauc's line is fitted where α is 30,000 to 200,000 per cm, and no gap is given where it ends well below the cells' lowest transitions. The index is at 633 nm, from ε∞ in a finite field, with that spectrum's dispersion.", "check_against_measurements": {"summary": "Against measurements on dense films and bulk glasses of oxides and oxynitrides, this method's mean error, and its root-mean-square error in a change, were: density 1% low and 5% (45 cases); Young's modulus 18% low and 21% (29 cases); index 1% high and 3% (34 cases); dielectric constant κ 3% low and 37% (76 cases); Tauc gap 13% low and 23% (31 cases, and 1 with no value). Over amorphous materials of all sorts, they were 1% high and 2% for 50 bond lengths, and 1% high and 13% for 53 coordination numbers. No formation energy or thermal conductivity was compared.", "properties": {"density": {"bar": "met", "least_change_taken_as_resolved": "12%"}, "Young's modulus": {"bar": "missed, with an error in a change of 21% (23% among films), against a bar of 11% and 64% for predicting no change", "least_change_taken_as_resolved": "26%"}, "refractive index": {"bar": "missed, with an error in a change of 4.1% among films, against a bar of 3.5% and 19% for predicting no change", "least_change_taken_as_resolved": "7%"}, "dielectric constant κ": {"bar": "missed, with an error in a change of 37% (45% among films), against a bar of 15% and 90% for predicting no change", "least_change_taken_as_resolved": "45%"}, "Tauc gap": {"bar": "missed, with an error in a change of 23%, against a bar of 9% and 39% for predicting no change", "least_change_taken_as_resolved": "26%"}, "mean bond length": {"bar": "missed, with an error in a change of 2.7% among films, against a bar of 2% and 22% for predicting no change", "least_change_taken_as_resolved": "4%"}, "mean coordination number": {"bar": "missed, with an error in a change of 13% (15% among films), against a bar of 10% and 69% for predicting no change", "least_change_taken_as_resolved": "17%"}}}, "atoms_in_the_cell": {"B": 10, "O": 65, "Si": 25}, "density_g_per_cm3": 2.173, "youngs_modulus_gpa": 53.44, "mean_coordination": 3.714, "mean_bond_length_angstrom": 1.563, "formation_energy_ev_per_atom": -2.824, "static_dielectric_constant": 3.889, "refractive_index": 1.475, "tauc_gap_ev": 7.794, "bulk_modulus_gpa": 30.661, "shear_modulus_gpa": 22.092, "electronic_dielectric_constant": 2.151, "hse06_gap_between_levels_at_gamma_ev": 6.285, "failures": [], "structure_from_the_learned_potential": {"cubic_cell_side_angstrom": 11.215, "positions_angstrom": {"B": [[5.44, 5.646, 7.237], [5.213, 6.462, 4.969], [2.532, 0.035, 1.432], [2.02, 0.025, 10.017], [8.283, 10.675, 9.139], [3.691, 5.321, 3.421], [11.098, 3.868, 3.261], [5.796, 3.231, 1.011], [11.049, 4.58, 0.891], [2.475, 6.603, 1.679]], "O": [[8.958, 7.707, 2.788], [7.126, 10.452, 8.35], [11.171, 4.388, 4.512], [4.683, 6.185, 6.214], [2.912, 5.455, 2.293], [9.819, 4.992, 0.462], [7.158, 3.365, 0.783], [8.24, 3.182, 3.15], [2.372, 1.691, 7.144], [7.447, 5.649, 2.384], [7.557, 7.562, 0.578], [6.722, 5.203, 7.08], [4.884, 5.507, 8.444], [2.396, 10.106, 9.316], [0.273, 8.291, 2.721], [1.668, 6.571, 0.563], [9.93, 9.533, 4.392], [4.528, 2.964, 6.314], [7.289, 9.906, 4.554], [5.026, 1.821, 4.019], [2.805, 7.833, 2.154], [3.331, 0.842, 2.211], [0.82, 4.191, 0.009], [7.616, 5.416, 10.293], [4.067, 2.517, 8.904], [1.819, 10.258, 2.037], [2.984, 9.251, 6.853], [0.108, 4.685, 2.215], [5.336, 6.835, 10.606], [8.887, 0.589, 3.591], [4.852, 8.89, 4.932], [4.431, 6.384, 3.856], [0.598, 3.374, 8.307], [9.068, 3.07, 10.158], [8.923, 11.201, 6.164], [6.377, 4.002, 4.804], [8.596, 2.102, 7.733], [9.819, 5.167, 8.953], [10.719, 2.552, 3.058], [2.179, 8.939, 4.403], [8.485, 8.146, 6.706], [9.477, 2.392, 5.356], [10.569, 6.972, 4.764], [8.818, 5.122, 5.426], [1.068, 5.813, 9.196], [1.272, 1.005, 9.416], [5.323, 0.444, 9.963], [4.885, 0.565, 7.385], [3.476, 11.108, 4.832], [3.234, 7.555, 9.03], [11.15, 5.479, 6.807], [4.899, 2.669, 0.186], [11.019, 1.161, 7.201], [6.587, 6.55, 4.863], [8.471, 0.581, 9.849], [5.572, 3.772, 2.264], [3.712, 4.138, 4.118], [5.297, 10.589, 3.006], [7.299, 7.74, 9.148], [4.86, 9.428, 8.625], [2.428, 0.253, 0.089], [6.365, 8.187, 2.771], [9.119, 9.615, 9.047], [6.64, 2.549, 9.34], [3.284, 5.216, 10.37]], "Si": [[0.062, 4.915, 8.298], [3.29, 9.067, 8.445], [4.912, 3.253, 4.76], [8.743, 10.569, 4.678], [8.202, 8.577, 8.131], [1.015, 1.826, 8.038], [9.046, 4.677, 10.278], [1.767, 8.862, 2.835], [7.238, 5.215, 5.542], [8.179, 2.089, 9.285], [4.163, 6.334, 9.599], [4.246, 0.505, 3.516], [9.314, 2.136, 3.766], [5.533, 10.866, 8.564], [7.226, 4.07, 2.296], [1.708, 5.421, 10.631], [10.402, 5.51, 5.385], [3.949, 1.928, 7.388], [5.221, 2.078, 9.939], [5.977, 9.353, 3.812], [10.215, 8.111, 3.696], [6.952, 6.88, 10.468], [9.534, 1.41, 6.626], [7.557, 7.267, 2.173], [3.377, 9.539, 5.302]]}}, "structure_relaxed_by_dft": {"cubic_cell_side_angstrom": 11.224, "positions_angstrom": {"B": [[5.452, 5.66, 7.252], [5.217, 6.479, 4.977], [2.547, 0.042, 1.43], [2.035, 0.028, 10.025], [8.306, 10.69, 9.152], [3.695, 5.325, 3.429], [11.106, 3.857, 3.267], [5.797, 3.24, 1.011], [11.053, 4.582, 0.885], [2.474, 6.605, 1.685]], "O": [[8.965, 7.71, 2.8], [7.134, 10.444, 8.364], [11.185, 4.39, 4.514], [4.697, 6.216, 6.232], [2.905, 5.455, 2.307], [9.824, 5.008, 0.454], [7.165, 3.39, 0.775], [8.243, 3.179, 3.147], [2.376, 1.683, 7.148], [7.453, 5.655, 2.393], [7.56, 7.56, 0.587], [6.734, 5.207, 7.087], [4.894, 5.511, 8.459], [2.419, 10.123, 9.316], [0.267, 8.315, 2.722], [1.675, 6.572, 0.56], [9.927, 9.539, 4.407], [4.539, 2.961, 6.318], [7.279, 9.92, 4.572], [5.045, 1.816, 4.026], [2.8, 7.838, 2.16], [3.34, 0.848, 2.221], [0.816, 4.198, 11.221], [7.623, 5.436, 10.281], [4.07, 2.512, 8.908], [1.837, 10.269, 2.033], [2.989, 9.25, 6.856], [0.099, 4.662, 2.209], [5.34, 6.836, 10.621], [8.872, 0.584, 3.608], [4.851, 8.883, 4.936], [4.431, 6.39, 3.866], [0.613, 3.376, 8.314], [9.069, 3.08, 10.176], [8.925, 11.213, 6.179], [6.398, 3.994, 4.816], [8.608, 2.104, 7.745], [9.838, 5.158, 8.956], [10.719, 2.539, 3.07], [2.179, 8.952, 4.399], [8.409, 8.177, 6.694], [9.471, 2.397, 5.362], [10.59, 6.979, 4.763], [8.835, 5.134, 5.425], [1.079, 5.819, 9.197], [1.274, 1.001, 9.421], [5.333, 0.439, 9.965], [4.898, 0.564, 7.387], [3.493, 11.113, 4.84], [3.243, 7.559, 9.045], [11.167, 5.478, 6.809], [4.907, 2.665, 0.185], [11.027, 1.169, 7.206], [6.597, 6.547, 4.861], [8.47, 0.59, 9.857], [5.578, 3.78, 2.273], [3.734, 4.142, 4.131], [5.295, 10.588, 3.009], [7.293, 7.785, 9.177], [4.867, 9.429, 8.612], [2.448, 0.248, 0.085], [6.373, 8.189, 2.784], [9.136, 9.629, 9.027], [6.644, 2.549, 9.345], [3.29, 5.208, 10.379]], "Si": [[0.074, 4.917, 8.301], [3.292, 9.068, 8.45], [4.931, 3.25, 4.765], [8.738, 10.572, 4.698], [8.157, 8.625, 8.124], [1.02, 1.825, 8.045], [9.051, 4.691, 10.281], [1.765, 8.878, 2.829], [7.254, 5.218, 5.548], [8.187, 2.1, 9.296], [4.168, 6.333, 9.614], [4.257, 0.506, 3.521], [9.309, 2.131, 3.771], [5.539, 10.866, 8.567], [7.234, 4.078, 2.295], [1.713, 5.42, 10.636], [10.422, 5.517, 5.388], [3.954, 1.928, 7.389], [5.225, 2.077, 9.945], [5.977, 9.356, 3.821], [10.225, 8.122, 3.701], [6.955, 6.896, 10.476], [9.542, 1.414, 6.631], [7.564, 7.271, 2.181], [3.376, 9.542, 5.305]]}}, "run_times": ["melt and quench on the learned potential PET-MAD-S 1.6, 6 runs (100 to 103 atoms): 3,117 to 4,830 s each on 4 vCPUs (AMD EPYC, Intel Xeon).", "r²SCAN+rVV10 relaxation in VASP, 6 runs (100 to 103 atoms): 241 to 648 s each on 16 vCPUs (AMD EPYC, Intel Xeon).", "r²SCAN response to a field in VASP, 4 runs (100 to 103 atoms): 569 to 1,687 s each on 16 vCPUs (AMD EPYC, Intel Xeon).", "r²SCAN response to a field in VASP (again, by damped steps, as the Born charges had missed their sum rule), 3 runs (100 to 103 atoms): 1,011 to 1,129 s each on 16 vCPUs (Intel Xeon).", "r²SCAN+rVV10 force constants in VASP, 4 runs (100 to 103 atoms): 409 to 739 s each on 16 vCPUs (AMD EPYC, Intel Xeon).", "r²SCAN+rVV10 elastic constants in VASP, 6 runs (100 to 103 atoms): 703 to 1,034 s each on 16 vCPUs (AMD EPYC, Intel Xeon).", "HSE06 levels in VASP, 4 runs (100 to 103 atoms): 112 to 147 s each on 16 vCPUs (AMD EPYC, Intel Xeon).", "r²SCAN optical spectrum in VASP, 4 runs (100 to 103 atoms): 348 to 717 s each on 16 vCPUs (AMD EPYC, Intel Xeon)."]}